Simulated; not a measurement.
{"formula": "CsMg4AsP2", "space_group": "P4/mmm", "property": "spin–orbit splittings at the band edges", "method": {"name": "r²SCAN with spin–orbit coupling", "program": "dft", "known_error": "In our tests on 11 semiconductors with no atom heavier than tellurium, r²SCAN's split-off energies were typically 5% under the measured ones (in Carrier and Wei, arXiv:cond-mat/0403409), while its gaps are usually too narrow, and its spin splittings have had only one test against measurement (Sakano et al., arXiv:1205.3005)."}, "notes": ["The bands, and so the gap, were made self-consistent with spin–orbit coupling, with no atom moved.", "The crystal has an inversion, which with time reversal keeps every level twofold, so no band's spins are split.", "Coordinates of k are in the reciprocal axes of the conventional cell.", "The remaining notes are on the crystal's structure and ground state.", "The gap in r²SCAN+rVV10 is typically 20 to 30% too narrow, by our tests."], "values": {"r²SCAN_gap_without_the_coupling_eV": 1.56, "r²SCAN_gap_with_the_coupling_eV": 1.56, "valence_top_at": "near k = (0.1, 0.1, 0)", "conduction_bottom_at": "M", "valence_spin_splitting_meV": 0, "valence_spin_splitting_coefficient_α_eV_Å": 0, "conduction_spin_splitting_meV": 0, "conduction_spin_splitting_coefficient_α_eV_Å": 0}, "structure": {"cell": {"a": 4.398, "c": 10.543}, "sites": [["Cs", "1a", 0, 0, 0], ["Mg", "4i", 0, 0.5, 0.3407], ["As", "1b", 0, 0, 0.5], ["P", "2h", 0.5, 0.5, 0.2232]], "relaxed_in": "r²SCAN+rVV10", "starting_structure": "a calculated one from the Open Quantum Materials Database"}, "ground_state": {"method": "r²SCAN+rVV10", "program": "dft", "energy_above_hull_meV_per_atom": 18, "magnetic_order": "none"}, "notes_on_the_results": {"notes": ["Without the coupling, neither edge is a threefold level that lies clear of the other bands, so no split-off energy is given."]}, "run_times": {"this_property": ["r²SCAN single point, 2 runs (8 atoms): 7 s (64 k-points) and 7 s (196 k-points) on 4 vCPUs (Intel Xeon).", "r²SCAN single point with band energies, 2 runs (8 atoms, 64 k-points): 7 s (bands at 15 k-points) and 9 s (bands at 41 k-points) on 4 vCPUs (Intel Xeon).", "r²SCAN+SOC single point with band energies (8 atoms, 64 k-points, with a search for the band edges over many further k-points): 8 s on 16 vCPUs (Intel Xeon).", "Together these used 4.1 vCPU-minutes."]}}